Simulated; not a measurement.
{"fragment": "AlClI3", "formula": "AlClI3", "face": "CoAl(110)", "about": "Part of a network of reactions for the thermal atomic layer deposition of CoAl on itself. The slab was cut from the crystal at rev-vdW-DF2's lattice (a = 2.839 Å), and is 6.2 Å thick, with its lowest 50% of atoms held and Al and Co outermost. It's the face that NiAl and RhAl have lowest in rev-vdW-DF2, and its surface energy is 5% above that of CoAl's own lowest, (210), at the middle of the film's range of chemical potentials. In rev-vdW-DF2's tests of this slab with Cl, CO and an adatom, a finer k-mesh than the energies' moved an energy of adsorption by up to 0.02 eV (0.8%), a wider cell (where the site was the same) by 0.006 eV (0.3%), and more held layers by 0.04 eV (1.9%), where the percentages are of those energies' mean size. The clean slab has no moment in rev-vdW-DF2, but r²SCAN+rVV10 has a magnetic state that is 41 meV an atom lower, which isn't used.", "method": "Plane-wave PAW DFT. rev-vdW-DF2 made the structures and vibrations, from starts that learned potentials proposed, and r²SCAN+rVV10, optB88-vdW and RPBE are single points on those structures. optB88-vdW is close kin to rev-vdW-DF2, so their agreement shows little, and RPBE has no dispersion, so it binds large fragments too weakly. A star marks what is adsorbed. Each fragment is alone in its cell on a clean face, where a film that grows is crowded and rough. Energies are electronic, with no zero-point energy unless they say so. The slab is Al32Co32, with its lowest 32 atoms held, in a cell of 0.91 nm² by 25 Å, with a dipole correction. Its k-mesh is 2×2 shifted for structures and 3×3 shifted for energies, which are extrapolated from a Gaussian smearing of 0.2 eV. Each energy had a search for lower electronic states. rev-vdW-DF2's also tested for a magnet, and the other methods have spin only where it found one. Free molecules and solids were relaxed in rev-vdW-DF2 too, in cells and meshes of their own, and each method has one cutoff for them and the slab. Atoms count as bonded within 1.22 times the sum of their covalent radii plus 0.1 Å, and hollows of different stacking aren't told apart. Wavenumbers are with the slab held still, so by the reduced mass the stretch of a bond to one of its atoms is too low, by up to about half where that atom is much the lighter.", "search": "The learned potential PET-MAD relaxed 112 starts, which were made by docking it at random sites. It then tried 96 changes to the lowest. Another learned potential relaxed 144 more starts. DFT relaxed 6 of the proposed structures.", "known_errors": ["Against 9 binding energies of H, O and small molecules on Ru, Rh and Ir, derived from measurements, the mean absolute error was 0.33 eV (29% of the mean size) in rev-vdW-DF2, 0.49 (43%) in r²SCAN+rVV10, 0.33 (29%) in optB88-vdW and 0.29 (25%) in RPBE. In rev-vdW-DF2, all of them were too strong. RPBE's error is mostly that of NH₃ and two alkanes, which it binds too weakly or not at all. In rev-vdW-DF2, 7 differences between them of over 0.2 eV (0.61 on average) were 25% off, and 100% had the right sign. So rev-vdW-DF2 missed our pass mark (0.2 eV and 25%, with differences under 50% off and 85% right in sign). Trends between faces are barely tested. No measured case had a halogen, a precursor or a large ligand, or was on Mo or a compound.", "In all 26 whole reactions that were checked against tabulated enthalpies (of metal halides, carbonyls and RuO₄), all four methods put the way from the gaseous precursor to the film too far uphill, by a mean 1.6 to 1.9 eV a molecule (47% to 57% of the mean size). Their spread doesn't show this error, and how it's shared among the steps is unknown.", "A random 75 early fragments were searched again, about three times as hard and from another seed. In rev-vdW-DF2 that found a state over 0.1 eV lower (3% of a mean formation energy) in 6 of them, by at most 0.8 eV. The larger ones among them had had about 50 to 65 starts on PET-MAD, where later ones have 112."], "first_starts_that_became_something_else_on_PET-MAD": {"AlCl* + 3 I*": 25, "AlI2* + Cl* + I*": 22, "AlClI2* + I*": 21, "AlClI* + 2 I*": 17, "others": 11}, "formation_energy_eV": {"reaction": "Al(solid) + HCl(g) + 3 HI(g) → AlClI3* + 2 H2(g)", "rev-vdW-DF2": -6.77, "r²SCAN+rVV10": -7.31, "optB88-vdW": -6.95, "RPBE": -4.92, "range": "2.39 eV, 37% of their mean size (0.54 eV without RPBE)", "signs": "agree"}, "in_rev-vdW-DF2": {"bonded": "I to 1 Co (×2); I to 2 Al and 2 Co", "bonds_to_the_slab_Å": {"I3–Co(s)": [2.61], "I4–Co(s)": [2.61], "I5–Co(s)": [2.66, 2.66], "I5–Al(s)": [3.04, 3.21]}, "own_bonds_Å": {"Al1–Cl2": 2.11, "Al1–I3": 2.6, "Al1–I4": 2.6, "Al1–I5": 2.72}, "bader_charge_e": -0.36, "bader_charges_e": {"Al1": 2.05, "Cl2": -0.79, "I3": -0.55, "I4": -0.55, "I5": -0.51}, "work_function_eV": {"clean": 5.0, "with_it": 4.75}, "d_band_centre_of_the_bonded_atoms_when_clean_eV": -0.72, "largest_move_of_a_slab_atom_Å": 0.21, "wavenumbers_cm-1": "27 39 41 53 57 67 74 82 96 101 105 143 252 299 512", "poses_and_their_eV_above_it_on_the_structures_mesh": [["I to 1 Co (×2); I to 2 Al and 2 Co", 0.0], ["Cl to 1 Co; I to 1 Co; I to 2 Al and 2 Co", 0.33]], "structure_Å": "Al1 0.00 0.00 3.35; Cl2 -0.31 0.22 5.43; I3 2.24 0.98 2.45; I4 -0.17 -2.44 2.45; I5 -2.00 1.41 2.16; Co(s) 1.99 0.42 -0.08; Co(s) 0.27 -2.02 -0.08; Al(s) -0.44 0.31 -0.20; Al(s) -3.86 2.73 -0.10; Co(s) -2.92 0.41 -0.12; Co(s) -1.36 2.61 -0.12"}, "doubts": ["Some of these results are doubtful; see the notes after them."], "notes_on_the_results": {"doubts": ["In DFT 1 of its 6 starts didn't stay whole, and the lowest of those became AlI2* + Cl* + I*, so this minimum may be a high and short-lived one, whose energy is no guide to how strongly the face binds it."]}, "run_times": ["a search for a fragment's poses with the learned potential PET-MAD (69 atoms): 566 s on 16 vCPUs (AMD EPYC).", "relaxations with a learned potential, and not DFT (69 atoms): 19 s on one shared H100.", "rev-vdW-DF2 relaxation of a slab, 7 runs (64 to 69 atoms): 17 to 102 s each on 16 vCPUs (AMD EPYC, Intel Xeon).", "rev-vdW-DF2 single point on a slab, with a search for lower electronic states, 3 runs (64 to 69 atoms): 11 to 322 s each on 16 vCPUs (AMD EPYC).", "r²SCAN+rVV10 single point on a slab, with a search for lower electronic states, 2 runs (64 to 69 atoms): 66 to 92 s each on 16 vCPUs (AMD EPYC).", "optB88-vdW single point on a slab, with a search for lower electronic states, 2 runs (64 to 69 atoms): 23 to 75 s each on 16 vCPUs (AMD EPYC, Intel Xeon).", "RPBE single point on a slab, with a search for lower electronic states, 2 runs (64 to 69 atoms): 18 to 31 s each on 16 vCPUs (AMD EPYC).", "rev-vdW-DF2 force constants of an adsorbate by finite differences in the DFT code (69 atoms): 231 s on 16 vCPUs (AMD EPYC)."]}